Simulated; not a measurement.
{"formula": "Rb8At3Br4", "space_group": "C2/m", "property": "band gap", "method": {"name": "HSE06, without phonons or spin–orbit coupling", "program": "dft", "known_error": "In our tests HSE06 left no gap in two magnets that are measured to have one of about 1 eV or more."}, "notes": ["The calculation keeps the crystal's symmetry, so it could miss a gap that needs orbitals or charges to order, or atoms to pair.", "The remaining notes are on the crystal's structure and ground state.", "Nearly all the compounds of At from which the hull is built are copies of like elements' compounds, so a missing competing phase is likelier than usual.", "Spin–orbit coupling, left out unless a result names it, is strong in At. In our r²SCAN tests it raised four astatides' formation energies by 0.2 eV per At atom, lowered KAtF₄'s by as much, and narrowed the astatides' gaps by up to 0.9 eV."], "caution": "The crystal's structure or ground state is in some doubt; see the notes after the results.", "values": {"band_gap_eV": 0.0}, "structure": {"cell": {"a": 14.35, "b": 14.33, "c": 10.112, "beta": 134.92}, "sites": [["Rb", "4g", 0, 0.2584, 0], ["Rb", "4h", 0, 0.2545, 0.5], ["Rb", "4i", 0.265, 0, 0.5174], ["Rb", "4i", 0.2611, 0, 0.0068], ["At", "2a", 0, 0, 0], ["At", "4f", 0.25, 0.25, 0.5], ["Br", "2b", 0, 0.5, 0], ["Br", "2d", 0, 0.5, 0.5], ["Br", "4e", 0.25, 0.25, 0]], "relaxed_in": "r²SCAN+rVV10", "starting_structure": "a guess, made by putting other elements into another crystal's structure, with its cell estimated from like compounds, by learned potentials and a fit to DFT's volumes"}, "ground_state": {"method": "r²SCAN+rVV10", "program": "dft", "energy_above_hull_meV_per_atom": 48, "band_gap_eV": 0.0, "band_gap_with_spin_orbit_eV": 0.0, "magnetic_order": "ferromagnetic", "kind_of_order_is_decided_in_this_method": false}, "notes_on_the_results": {"notes": ["The valence and conduction bands overlap, by at least 0.09 eV.", "It isn't counted as a half-metal in HSE06: the majority spin has a gap of 1.10 eV, but the Fermi level lies at or beyond its lower edge.", "The remaining notes are on the crystal's structure and ground state.", "The magnetic order is undecided, since a rougher run with opposed spins, which are slight within the atomic spheres, ended near or below parallel spins and wasn't followed up. DFT often gives a metal weak moments that the real one lacks, so this one's may not be real.", "The ground state's bands, in r²SCAN+rVV10, touch or overlap only slightly, and that functional can close a real gap."]}, "run_times": {"this_property": ["HSE06 single point with band energies (15 atoms, 16 k-points, bands at 3 k-points, spin-polarised): 2.1 min on 32 vCPUs (Intel Xeon)."]}}